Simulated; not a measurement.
{"formula": "SrPd3B", "space_group": "Pm-3m", "property": "relaxed structure and formation energy", "method": {"name": "r²SCAN", "program": "dft", "known_error": "On alloys and other crystals with few anions or none in our tests, it missed measured formation enthalpies by 0.05 eV per atom and volumes by 1.5% on average. Its competing phases and elements may have used any of our builds. Put on one zero, their energies agreed within 0.13 meV per atom in nine of ten, but about one magnetic run in fifty ended in another state."}, "notes": ["A learned potential took the relaxation's first steps, and DFT finished it. No distortion of lower symmetry was looked for, except any that an order of spins or orbitals brings, so the crystal may be unstable against one.", "The hull is built from a list of measured and predicted phases of these elements, in the same method. Most of those were relaxed by a learned potential and then loosely by DFT, which in a few left the potential's cell as it was.", "In our tests the cohesive energies of 22 transition metals missed by 0.4 eV per atom on average, and a compound carries its elements' errors in proportion.", "The states at the Fermi level are averaged over about 0.1 eV.", "Our list of phases has no other structure of this formula, so none was compared."], "structure": {"cell": {"a": 4.359}, "sites": [["Sr", "1a", 0, 0, 0], ["Pd", "3c", 0, 0.5, 0.5], ["B", "1b", 0.5, 0.5, 0.5]], "relaxed_in": "r²SCAN", "before_relaxation": {"source": "a calculated one from the Alexandria database", "space_group": "Pm-3m", "cell": {"a": 4.393}, "sites": [["Sr", "1a", 0, 0, 0], ["Pd", "3c", 0, 0.5, 0.5], ["B", "1b", 0.5, 0.5, 0.5]]}}, "values": {"formation_energy_eV_per_atom": -0.463, "energy_above_hull_meV_per_atom": 111, "cohesive_energy_eV_per_atom": 4.52, "band_gap_eV": 0.0, "states_at_fermi_level_per_eV_per_atom": 0.77, "unenhanced_sommerfeld_coefficient_mJ_per_K2_per_mol_of_atoms": 1.82, "density_g_per_cm3": 8.38, "volume_Å3_per_atom": 16.56, "magnetic_order": "none", "dimensions_of_bonding": 3, "is_polar": false, "nearest_neighbours_Å": {"Pd–B": 2.18, "Sr–Pd": 3.08}, "neighbours": {"Sr": "12 Pd at 3.08 Å [cuboctahedron]", "Pd": "2 B at 2.18 Å (180° apart), 4 Sr at 3.08 Å and 8 Pd at 3.08 Å", "B": "6 Pd at 2.18 Å [BPd₆ octahedron]"}, "lowest_mixture_of_other_formulas": [{"formula": "SrPd4B", "space_group": "Pnma", "share_of_atoms": 0.686, "formation_energy_eV_per_atom": -0.554, "structure_is_from": "the Materials Project"}, {"formula": "SrPd2", "space_group": "Fd-3m", "share_of_atoms": 0.214, "formation_energy_eV_per_atom": -0.661, "structure_is_from": "the Materials Project"}, {"formula": "SrB6", "space_group": "Pm-3m", "share_of_atoms": 0.1, "formation_energy_eV_per_atom": -0.527, "structure_is_from": "the Materials Project"}], "energy_above_that_mixture_meV_per_atom": 111}, "notes_on_the_results": {"notes": ["The formation energy is relative to fcc Sr (ferromagnetic in r²SCAN, unlike the real metal; the moments lower that metal by about 8 meV per Sr atom), fcc Pd (ferromagnetic in r²SCAN, unlike the real metal; the moments lower that metal by about 10 meV per Pd atom) and α-rhombohedral B.", "The relaxed crystal is itself among the listed phases, one built by analogy with a form of CaPd₃B.", "No lower state came from starting with parallel or opposed spins."]}, "run_times": {"relaxation_and_ground_state": ["The learned potential PET-MAD, first guess at the structure, which DFT may not use (5 atoms): 11 s on 4 vCPUs (Intel Xeon).", "r²SCAN single point, 11 runs: from 5 s (5 atoms, 500 k-points, light settings) to 17 s (10 atoms, 6×6×6 k-mesh, spin-polarised, light settings) on 4 vCPUs (Intel Xeon), summing to 1.7 min.", "r²SCAN relaxation (5 atoms, 500 k-points, 5 steps): 10 s on 4 vCPUs (Intel Xeon).", "r²SCAN single point with band energies (5 atoms, 9×9×9 k-mesh, bands at 118 k-points): 9 s on 4 vCPUs (Intel Xeon).", "Together these used 8.7 vCPU-minutes."]}}